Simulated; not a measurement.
{"formula": "Sc3InSn2", "space_group": "C2/c", "property": "electric field gradients and quadrupole couplings", "method": {"name": "r²SCAN", "program": "dft", "known_error": "In our tests on 74 crystals, 83 quadrupole couplings of various elements lay typically 10% from the measured ones, and within 25% four times in five, though small ones can be far off."}, "notes": ["The gradients are for atoms at rest. Vzz is the tensor's principal value of largest size. A coupling is the size of eQVzz/h, for the isotope's tabulated quadrupole moment Q (Stone, IAEA, INDC(NDS)-0833, 2021). A site's number counts its element's sites in the structure's order.", "Spin–orbit coupling is left out, which can move the gradients at and beside In and Sn. In our tests it moved some heavy elements' by next to nothing, and Bi's in Bi₂Se₃ by over half."], "caution": "Some of these results are doubtful; see the notes after them.", "values": {"sites": {"Sc1": {"Vzz_1e21_V_per_m2": 1.02, "asymmetry": 0.65, "isotope": "45Sc", "quadrupole_coupling_size_MHz": 5.44, "highest_NQR_line_MHz": 1.11}, "Sc2": {"Vzz_1e21_V_per_m2": 0.47, "asymmetry": 0.96, "isotope": "45Sc", "quadrupole_coupling_size_MHz": 2.51, "highest_NQR_line_MHz": 0.485}, "In": {"Vzz_1e21_V_per_m2": 12.4, "asymmetry": 0.13, "Vzz_axis": "at 90° to its shortest bond (to Sc)", "isotope": "115In", "quadrupole_coupling_size_MHz": 231, "highest_NQR_line_MHz": 38.4}, "Sn": {"Vzz_1e21_V_per_m2": 16.2, "asymmetry": 0.37}}}, "structure": {"cell": {"a": 15.679, "b": 5.975, "c": 5.972, "beta": 101.68}, "sites": [["Sc", "4e", 0, 0.1168, 0.25], ["Sc", "8f", 0.1691, 0.3791, 0.5835], ["In", "4e", 0, 0.6123, 0.25], ["Sn", "8f", 0.1638, 0.1191, 0.0693]], "relaxed_in": "r²SCAN", "starting_structure": "a calculated one from the Alexandria database"}, "ground_state": {"method": "r²SCAN", "program": "dft", "energy_above_hull_meV_per_atom": 107, "magnetic_order": "none"}, "notes_on_the_results": {"notes": ["By Löwdin's projections, In's p orbital along the axis of Vzz holds 0.69 electrons, and the two across it 0.90 each on average. These counts move charge from anions to cations, so they compare only between sites with like neighbours, and to about 0.03 electron. In our tests such counts followed large changes of a gradient, but not always those of about 10%.", "At Sc1, Sc2 and Sn, a coarser mesh of k-points may change the gradient by up to a quarter, or by 0.04 × 10²¹ V/m² where it is small.", "Where the asymmetry is near 1, Vzz's sign and axis say little."]}, "run_times": {"this_property": ["r²SCAN single point with electric field gradients, 2 runs (12 atoms): 12 s (336 k-points) and 30 s (675 k-points) on 16 vCPUs.", "r²SCAN single point (12 atoms, 336 k-points): 28 s on 16 vCPUs (Intel Xeon).", "Together these used 19 vCPU-minutes."]}}